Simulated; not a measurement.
{"formula": "Zn2BeWN4", "space_group": "Pmn2_1", "property": "effective masses", "method": {"name": "r²SCAN without spin–orbit coupling or phonons, as the bare bands' conductivity masses, averaged over each edge's carriers at 300 K", "program": "The DFT code and BoltzTraP2 26.3.1", "known_error": "In our tests against HSE06 with spin–orbit coupling, r²SCAN's mean masses were 8% off for the electrons of 12 semiconductors and 13% off for the holes of nine, which were mostly too light."}, "notes": ["A carrier's mass is the harmonic mean over directions.", "The distance to the next band is the least at one k-point, among the states within 0.1 eV of the edge.", "Spin–orbit coupling on its heavy atoms can change the masses markedly.", "Coordinates of k are in the reciprocal axes of the conventional cell.", "The remaining notes are on the crystal's structure and ground state.", "The gap in r²SCAN is typically 20 to 30% too narrow, by our tests."], "caution": "Some of these results are doubtful; see the notes after them.", "values": {"electron_mass_mₑ": 2.1, "electron_masses_by_direction_mₑ": {"along b": 1.3, "along c": 2.7, "along a": 3.5}, "electron_density_of_states_mass_mₑ": 6.0, "effective_density_of_conduction_states_at_300_K_per_cm3": 3.7e+20, "conduction_bottom_at": "zone-boundary point k = (0.5, 0, 0.5)", "distance_to_the_next_conduction_band_eV": 0.0, "hole_mass_mₑ": 1.1, "hole_masses_by_direction_mₑ": {"along a": 0.72, "along b": 1.4, "along c": 1.8}, "hole_density_of_states_mass_mₑ": 2.8, "effective_density_of_valence_states_at_300_K_per_cm3": 1.2e+20, "valence_top_at": "near k = (0, 0.33, 0)", "distance_to_the_next_valence_band_eV": 0.0}, "structure": {"cell": {"a": 6.227, "b": 5.519, "c": 5.113}, "sites": [["Zn", "4b", 0.2491, 0.1674, 0], ["Be", "2a", 0, 0.6695, 0], ["W", "2a", 0, 0.3429, 0.5023], ["N", "2a", 0, 0.3729, 0.1408], ["N", "2a", 0, 0.648, 0.6539], ["N", "4b", 0.2435, 0.8159, 0.1016]], "relaxed_in": "r²SCAN", "starting_structure": "a calculated one from the Alexandria database"}, "ground_state": {"method": "r²SCAN", "program": "dft", "energy_above_hull_meV_per_atom": 23, "magnetic_order": "none"}, "notes_on_the_results": {"notes": ["Two bands meet at the conduction bottom, to within 5 meV.", "HSE06 puts the conduction bottom at zone-boundary point k = (0, 0.5, 0), so the electrons' masses may differ from these.", "HSE06 puts the valence top near k = (0, 0, 0.41), so the holes' masses may differ from these."]}, "run_times": {"this_property": ["r²SCAN single point with band energies, 2 runs (16 atoms, 54 k-points): 13 s (bands at 2 k-points) and 27 s (bands at 63 k-points) on 4 vCPUs (Intel Xeon).", "r²SCAN single point with band energies, 5 runs (16 atoms, 54 k-points): from 10 s (bands at 100 k-points) to 37 s (bands at 278 k-points) on 16 vCPUs, summing to 1.8 min.", "BoltzTraP2, band interpolation and Boltzmann transport (16 atoms, 6 bands, 644 irreducible k-points): 25 s on 4 vCPUs (AMD EPYC).", "Together these used 33 vCPU-minutes."]}}